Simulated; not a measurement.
{"formula": "NaPF6", "space_group": "Fm-3m", "property": "band gap", "method": {"name": "HSE06, without phonons or spin–orbit coupling, but for the values that name the coupling", "program": "dft"}, "notes": ["The remaining notes are on the crystal's structure and ground state.", "A real form can lie above another if it is made at high pressure or temperature. DFT can also misrank two forms, as r²SCAN puts rutile above anatase, and hcp Co above bcc."], "caution": "The crystal's structure or ground state is in some doubt; see the notes after the results.", "structure": {"cell": {"a": 7.759}, "sites": [["Na", "4a", 0, 0, 0], ["P", "4b", 0.5, 0.5, 0.5], ["F", "24e", 0.292, 0, 0]], "relaxed_in": "r²SCAN", "starting_structure": "a measured one from the Crystallography Open Database"}, "values": {"band_gap_eV": 9.8, "gap_type": "direct", "valence_top_at": "Γ", "conduction_bottom_at": "Γ", "least_direct_gap_eV": 9.8, "band_gap_with_spin_orbit_eV": 9.79}, "ground_state": {"method": "r²SCAN", "program": "dft", "energy_above_hull_meV_per_atom": 8, "band_gap_eV": 8.4, "magnetic_order": "none"}, "notes_on_the_results": {"notes": ["The gap with spin–orbit coupling is HSE06's, less the 0.01 eV that the coupling takes from the gap in r²SCAN on this structure.", "The remaining notes are on the crystal's structure and ground state.", "Its volume ends 6% larger than in the measured structure from which it began, which is beyond the usual error.", "The crystal lies 8 meV per atom above another structure of this formula, one built by analogy with a form of NaAsF₆, in space group R-3."], "on_the_method": {"known_error": "In our tests on 19 halides to which it gave over 6 eV, HSE06 was 2 eV narrower than the measured gap on average."}}, "run_times": {"this_property": ["HSE06 single point (8 atoms, 4×4×4 k-mesh): 6 s on 16 vCPUs (AMD EPYC).", "r²SCAN+SOC single point with band energies (8 atoms, 5×5×5 k-mesh, with a search for the band edges over many further k-points): 5 s on 16 vCPUs (AMD EPYC).", "Together these used 2.9 vCPU-minutes.", "Of these, the runs added for a study of the band edges with spin–orbit coupling (methods run: r²SCAN+SOC) used 80 vCPU-seconds.", "A calculation may also rest on runs that weren't added for it."]}}